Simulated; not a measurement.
{"formula": "MgCdO2", "space_group": "Cm", "property": "point defect", "of": {"defect": "In on Cd's site", "site": ["Cd", "2a", 0.5074, 0, 0.5137]}, "method": {"name": "HSE06 supercell at one k-point, with the atoms held where r²SCAN left them after a search in PBEsol, and corrected for its size", "program": "VASP 6.6.1, with our DFT code for the band gap and the permittivities, and pydefect 0.10.1 for the correction"}, "notes": ["Charges from +1 to −1 were calculated, in a supercell of 72 atoms whose images lie 10.1 Å apart. There, at one mean-value k-point, away from Γ, VASP relaxed eleven defect structures with PBEsol, and then, with r²SCAN, the best at each charge that the defect held. A relaxation stops, often at its first step in the second functional, once it is predicted to gain under 4 meV more in the first or 8 meV in the second, and that gain is counted. One that runs out of steps may have up to 50 meV left. The size correction (after Kumagai and Oba) uses a static permittivity of 7.3 to 8.1 by axis. Of two sites it is on the one that is lowest at a charge of +1, by 0.02 eV in PBEsol. Its other charges were started only there, and on another site its levels may differ.", "Only the nearest neighbours are listed, so longer bonds may be left out.", "The remaining notes are on the crystal's structure and ground state.", "The gap of an oxide of Zn, Cd, In or tetravalent Sn in r²SCAN is often half the real one."], "caution": "Some of these results are doubtful; see the notes after them.", "values": {"host_band_gap_eV": 2.42, "stable_charges": [1, 0], "transition_levels": [{"charges": "+1/0", "above_valence_band_eV": 2.36, "below_conduction_band_eV": 0.06, "kind": "shallow donor"}]}, "structure": {"cell": {"a": 11.229, "b": 3.363, "c": 5.952, "beta": 99.67}, "sites": [["Mg", "2a", 0, 0, 0], ["Mg", "2a", 0.2581, 0, 0.7583], ["Cd", "2a", 0.5074, 0, 0.5137], ["Cd", "2a", 0.7488, 0, 0.2342], ["O", "2a", 0.0811, 0, 0.7308], ["O", "2a", 0.3088, 0, 0.4593], ["O", "2a", 0.549, 0, 0.1668], ["O", "2a", 0.8222, 0, 0.9148]], "relaxed_in": "r²SCAN", "starting_structure": "a calculated one from the Alexandria database"}, "ground_state": {"method": "r²SCAN", "program": "our DFT code", "energy_above_hull_meV_per_atom": 121, "magnetic_order": "none"}, "notes_on_the_results": {"notes": ["VASP then ran HSE06 on two of the defect's structures and on the perfect cell, with the atoms held. Those are the states that were stable in r²SCAN or might become so, and the hybrid hasn't tested any other charge. The valence-band top is the perfect cell's highest level, moved by r²SCAN's step from its k-point to the true top, and the gap of 2.4 eV is HSE06's by our DFT code.", "As the Fermi level rises through the gap, the defect's charge goes from +1 to 0. (+1/0) is shallow: no deeper state of its electron was found, and a hydrogen-like model with a calculated band mass of 0.27 free-electron masses binds it by roughly 0.062 eV. No negative state was found to be stable in the gap.", "Counting from the valence-band top, the study from r²SCAN's energies, in the same gap, has (+1/0) shallow, about 0.062 eV from the conduction-band bottom by a hydrogen-like model.", "At a charge of +1, it has 4 O at 2.08 Å, where Cd had 4 O at 2.20 Å.", "At a charge of −1 the extra electrons spread widely from each of the search's usual starting structures that settled in PBEsol, whose conduction band lies too low. So four distorted starting structures were relaxed again at a k-point where that band lies 0.63 eV higher. None gave a settled structure with those electrons localised in the gap. A DX centre isn't ruled out.", "A shallow level's depth isn't the hybrid's own, since the model takes its mass and permittivity from the study in r²SCAN. HSE06 often makes so wide a gap too narrow, by a few tenths of an eV or, in the widest, by over 2 eV, so levels may lie further from one edge or both than is given, and one just inside the true gap may be missed.", "The remaining notes are on the crystal's structure and ground state.", "Another structure of this formula, one from OQMD in space group R-3m, lies 62 meV per atom below the crystal."], "on_the_method": {"known_error": "Twenty donors' levels were 0.13 eV from measured ones on average, but the eight deeper than 0.1 eV were 0.3 off and the worst 1.2."}}, "run_times": {"this_property": ["Our DFT code, r²SCAN single point (8 atoms, 80 k-points): 5 s on 4 vCPUs (AMD EPYC).", "Our DFT code, HSE06 single point (8 atoms, 128 k-points): 41 s on 16 vCPUs (AMD EPYC).", "Our DFT code, r²SCAN single point with band energies (8 atoms, 225 k-points, bands at 4 k-points): 7 s on 4 vCPUs (AMD EPYC).", "Our DFT code, r²SCAN DFPT Γ-point phonons, permittivity and Born charges with their ground state (8 atoms, 216 k-points, further k-points of its own for the field's response): 83 s on 16 vCPUs (AMD EPYC).", "pydefect, finite-size charge corrections, 11 runs: 2 to 3 s each on 4 vCPUs (AMD EPYC), summing to 29 s.", "Its runs, timed or not, include those on the perfect crystal, and the semilocal search for the defect's structures."]}}